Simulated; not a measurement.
{"formula": "UAl3", "space_group": "Pm-3m", "property": "relaxed structure and ground state", "method": {"name": "r²SCAN", "program": "VASP 6.6.1", "in_general": "The crystal is relaxed with density functional theory in VASP, a plane-wave PAW code, using r²SCAN, a meta-GGA functional, with spin. DFT starts from a learned potential's guess (PET-MAD or PET-OMat) where that lies near the starting structure, and from the starting structure too where the guess goes far. A few collinear magnetic orders are tried wherever a moment survives, and the relaxation keeps the starting symmetry unless such an order lowers it. All this is at 0 K, for perfectly ordered crystals, without zero-point energy, spin–orbit coupling, a Hubbard U or long-range dispersion forces. VASP gives the energies, forces and stresses, and our own optimiser moves the atoms and the cell, with the stress corrected for the finite cutoff.", "caveats": ["The moments on uranium are the spins alone, without the orbital moment, which opposes the spin and is usually as large or larger. The real moments on uranium, and their order, may be quite different, and in many such metals they vanish.", "Spin–orbit coupling, which is left out, splits the 5f bands of uranium, and DFT can miss strong correlation in them, so the real states at the Fermi level may be quite different.", "In our tests, r²SCAN's volumes for metals with moments on uranium ran from 4% too small to 7% too large."]}, "notes": ["A partly filled 5f shell has several states in r²SCAN, and a calculation can end in one that is up to 0.1 eV per atom above the lowest, with another gap and another ranking of the magnetic orders. In our tests, r²SCAN's volumes for metals with moments on uranium ran from 4% too small to 7% too large.", "The moments on uranium are the spins alone, without the orbital moment, which opposes the spin and is usually as large or larger. The real moments on uranium, and their order, may be quite different, and in many such metals they vanish.", "Uranium has no stable isotope, so this crystal is radioactive."], "caution": "Some of these results are doubtful; see the notes after them.", "values": {"volume_Å3_per_atom": 19.62, "density_g_per_cm3": 6.75, "formation_energy_eV_per_atom": -0.299, "cohesive_energy_eV_per_atom": 4.38, "band_gap_eV": 0.0, "magnetic_order": "antiferromagnetic", "net_spin_moment_μB_per_formula_unit": 0.0, "largest_atomic_spin_moment_μB": 2.3}, "structure": {"cell": {"a": 4.282}, "sites": [["U", "1a", 0, 0, 0], ["Al", "3c", 0, 0.5, 0.5]], "relaxed_in": "r²SCAN", "starting_structure": "a calculated one from the Materials Project", "before_relaxation": {"space_group": "Pm-3m", "cell": {"a": 4.28}, "sites": [["U", "1a", 0, 0, 0], ["Al", "3c", 0, 0.5, 0.5]]}}, "notes_on_the_results": {"notes": ["Relaxed UAl₃: space group Pm-3m, 4 atoms in the primitive cell, 19.62 Å³ per atom, 6.75 g/cm³", "Neighbours: U has 12 Al at 3.03 Å [cuboctahedron]. Al has 4 U at 3.03 Å and 8 Al at 3.03 Å [cuboctahedron].", "Formation energy: −0.299 eV per atom, from α-U (space group Cmcm) and fcc Al (space group Fm-3m).", "Cohesive energy: 4.38 eV per atom, from free atoms. The elements' own are U 5.54, Al 3.60. These all leave out spin–orbit coupling, which usually lowers a free atom's energy more than a bound one's, and so would probably lower the crystal's cohesive energy. U's measured enthalpy of sublimation is 5.5 eV (the OECD NEA's Chemical Thermodynamics). The method's error in an element's own can carry over to a compound's.", "Magnetism: antiferromagnetic, with no net moment. Spins are opposed in all of the U–U pairs at 4.28 Å and in none at 6.06 Å. The spins form alternating (111) layers, 2.5 Å apart. The moments within atomic spheres, whose radii are about 0.4 of each atom's shortest bond and so grow with it, are U ±2.30 μB.", "This is the lowest state found from five collinear starts. On the structure relaxed from parallel spins, rougher runs with fewer k-points give the states these energies in meV per U, by the share of U–U pairs that are opposed: this order (all at 4.28 Å), −157; 2/3 at 4.28 Å, −104; 1/3 at 4.28 Å, −52; parallel, 0. With the full k-points, and relaxed only where that promised a gain, this state lies 172 meV per U below parallel spins. Relaxing this order promised next to no gain, so its structure is the one to which the parallel start relaxed. The list leaves out the state without moments, which lies at +729.", "The fillings of the 5f orbitals in these states weren't compared, so some of the difference between them may not be a coupling of the spins. A test from parallel spins can end in the filling that they have here, and so can't rule that out.", "Band gap (r²SCAN): none, so it is a metal. The density of states at the Fermi level, averaged over about 0.1 eV, is 0.46 per eV per atom. Spin–orbit coupling, which is left out, splits the 5f bands of uranium, and DFT can miss strong correlation in them, so the real states at the Fermi level may be quite different."]}, "run_times": {"this_calculation": ["VASP, r²SCAN single point, 8 runs: from 24 s (4 atoms, 500 k-points, light settings) to 3.2 min (8 atoms, 7×7×7 k-mesh, spin-polarised) on 4 vCPUs, summing to 12 min.", "The learned potential PET-OMat, finite-difference Hessian to precondition DFT's relaxation, 2 runs (4 atoms): 8 to 14 s each on 4 vCPUs (AMD EPYC).", "VASP, r²SCAN relaxation (4 atoms, 256 k-points, spin-polarised, 2 steps): 99 s on 4 vCPUs (AMD EPYC).", "VASP, r²SCAN relaxation (4 atoms, 1,372 k-points, spin-polarised, 3 steps): 2.0 min on 16 vCPUs (AMD EPYC).", "VASP, r²SCAN single point with band energies (8 atoms, 7×7×7 k-mesh, bands at 47 k-points, spin-polarised): 2.0 min on 16 vCPUs (AMD EPYC).", "Together these used 2.0 vCPU-hours."]}}